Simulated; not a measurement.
{"formula": "Ca2BiGaO6", "space_group": "P2_1/c", "property": "point defect", "of": {"defect": "N on O's site", "site": ["O", "4e", 0.3626, 0.2083, 0.0536]}, "method": {"name": "HSE06 supercell at one k-point, with the atoms held where r²SCAN left them after a search in PBEsol, and corrected for its size", "program": "VASP 6.6.1, with our DFT code for the band gap and the permittivities, and pydefect 0.10.1 for the correction"}, "notes": ["In such a compound of Bi, HSE06's gap may be too wide as well as too narrow, and the levels' depths err with it.", "The remaining notes are on the crystal's structure and ground state.", "The gap in r²SCAN is typically 20 to 30% too narrow, by our tests."], "caution": "Some of these results are doubtful; see the notes after them.", "structure": {"cell": {"a": 5.487, "b": 5.65, "c": 9.539, "beta": 124.71}, "sites": [["Ca", "4e", 0.2663, 0.0554, 0.7512], ["Bi", "2a", 0, 0, 0], ["Ga", "2d", 0.5, 0, 0.5], ["O", "4e", 0.1553, 0.0369, 0.2575], ["O", "4e", 0.2585, 0.6955, 0.0529], ["O", "4e", 0.3626, 0.2083, 0.0536]], "relaxed_in": "r²SCAN", "starting_structure": "a calculated one from the Alexandria database"}, "values": {"host_band_gap_eV": 2.75, "stable_charges": null, "transition_levels": [{"charges": "+3/+2", "above_valence_band_eV": 1.64, "below_conduction_band_eV": 1.1}, {"charges": "+2/0", "above_valence_band_eV": null, "below_conduction_band_eV": null}, {"charges": "0/-1", "above_valence_band_eV": 2.28, "below_conduction_band_eV": 0.47}]}, "ground_state": {"method": "r²SCAN", "program": "our DFT code", "energy_above_hull_meV_per_atom": 8, "magnetic_order": "none"}, "notes_on_the_results": {"notes": ["Charges from +3 to −1 were calculated, in a supercell of 80 atoms whose images lie 11.0 Å apart. There, at one mean-value k-point, away from Γ, VASP relaxed 21 defect structures with PBEsol, and then, with r²SCAN, the best at each charge that the defect held. A relaxation stops, often at its first step in the second functional, once it is predicted to gain under 4 meV more in the first or 8 meV in the second, and that gain is counted. One that runs out of steps may have up to 50 meV left. The size correction (after Kumagai and Oba) uses a static permittivity of 17 to 24 by axis. Of three sites it is on the one that is lowest at a charge of −1, by 0.06 and 0.06 eV in PBEsol. Its other charges were started only there, and on another site its levels may differ.", "VASP then ran HSE06 on five of the defect's structures and on the perfect cell, with the atoms held. Those are the states that were stable in r²SCAN or might become so, and the hybrid hasn't tested any other charge. The valence-band top is the perfect cell's highest level, moved by r²SCAN's step from its k-point to the true top, and the gap of 2.7 eV is HSE06's by our DFT code. These values leave out spin–orbit coupling, which widens the ground state's gap by 0.02 eV.", "The study in r²SCAN has these doubts. The closed shell at a charge of +1 came out unstable beside a stable open one, from whose structure it wasn't started. So a lower form or spin of it may have been missed, and its energy and levels aren't settled. The hybrid ran only on its structures, so a level beside a charge of +1 isn't settled here either.", "As the Fermi level rises through the gap, the defect's charge seems to go from +3 to +2, then 0, then −1. (+3/+2) lies 1.64 eV above the valence-band top and 1.10 eV below the conduction-band bottom. (+2/0) isn't settled, and came out 1.94 eV above the valence-band top and 0.80 eV below the conduction-band bottom. It takes more than one electron at once, but there the charge +1 lies 0.09 eV higher, so near that a negative U isn't shown. (0/−1) lies 2.28 eV above the valence-band top and 0.47 eV below the conduction-band bottom.", "Counting from the valence-band top, the study from r²SCAN's energies, in the same gap, has (+3/+2) at 1.46 eV; (+2/0) at 1.88 eV; (0/−1) at 2.32 eV. Not all of that study's levels are settled.", "At a charge of −1, it has 1 Ga at 1.95 Å, 1 Bi at 2.07 Å and 3 Ca at 2.33 to 2.70 Å, where O had 1 Ga at 2.00 Å, 1 Bi at 2.11 Å and 3 Ca at 2.35 to 2.76 Å. At a charge of 0, with one unpaired electron and 79% of the atoms' spin on one N, it has 1 Ga at 2.00 Å, 1 Bi at 2.17 Å and 3 Ca at 2.38 to 2.82 Å, where O had 1 Ga at 2.00 Å, 1 Bi at 2.11 Å and 3 Ca at 2.35 to 2.76 Å. At a charge of +2, with one unpaired electron and 84% of the atoms' spin on one N and one O, it has 1 O at 1.36 Å, 1 Ga at 2.12 Å and 2 Ca at 2.50 to 2.59 Å, where O had 1 Ga at 2.00 Å, 1 Bi at 2.11 Å and 3 Ca at 2.35 to 2.76 Å (of which 1 Ca is now 3.38 Å away and 1 Bi is now 2.41 Å away), and lies 0.6 Å off the site, and one O atom has moved 1.2 Å towards the defect's site. At a charge of +3, it has 2 O at 1.33 Å and 1 Ga at 1.92 Å, where O had 1 Ga at 2.00 Å, 1 Bi at 2.11 Å and 3 Ca at 2.35 to 2.76 Å (of which 3 Ca are now 3.10 to 3.83 Å away and 1 Bi is now 2.89 Å away), and lies 1.5 Å off the site, and 2 O atoms have moved 0.6 to 0.8 Å off their sites.", "At a charge of +2, HSE06 leaves a force of 1.3 eV/Å, net of any in the perfect cell, on an atom, so that state might gain up to some tenths of an eV by relaxing.", "No charge more positive than +3 was calculated, though it may reach one, so a level may be missing. Only the nearest neighbours are listed, so longer bonds may be left out."], "on_the_method": {"known_error": "Only two deep acceptors' levels were checked, which were 0.06 and 0.13 eV deeper than measured."}}, "run_times": {"this_property": ["Our DFT code, r²SCAN single point (20 atoms, 36 k-points): 17 s on 4 vCPUs (Intel Xeon).", "Our DFT code, HSE06 single point with band energies (20 atoms, 40 k-points, bands at 3 k-points): 2.1 min on 16 vCPUs (Intel Xeon).", "Our DFT code, r²SCAN single point with band energies (20 atoms, 72 k-points, bands at 4 k-points): 31 s on 4 vCPUs (Intel Xeon).", "Our DFT code, r²SCAN DFPT Γ-point phonons, permittivity and Born charges with their ground state (20 atoms, 75 k-points, further k-points of its own for the field's response): 2.8 min on 16 vCPUs (Intel Xeon).", "pydefect, finite-size charge corrections, 27 runs: 2 to 3 s each on 4 vCPUs (AMD EPYC), summing to 65 s.", "Its runs, timed or not, include those on the perfect crystal, and the semilocal search for the defect's structures."]}}